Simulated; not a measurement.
{"formula": "Pd2InGa2", "space_group": "P-3m1", "property": "optical response and colour of a metal", "method": {"name": "r²SCAN", "program": "dft", "known_error": "In our tests on 21 metals, its reflectance near 633 nm missed the measured one by 4 percentage points in the median, but by 19 to 28 in copper, TiN and AuAl₂, and in an earlier test by 38 in VN."}, "notes": ["The spectrum is that of independent particles, without local fields or spin–orbit coupling. The free electrons' damping isn't calculated, but taken as 0.1 eV. The transitions between bands are smeared by 0.1 eV, and their lifetimes, which would smooth peaks and dips, are left out.", "A reflectance is a flat surface's at normal incidence, and the colour is that of its mirror reflection in daylight. They and ε are means over polarisations. The film is free-standing and has that mean ε, and the sunlight is AM1.5G. The sphere is far smaller than the wavelength, and a value for a range is a mean over photon energy.", "The lowest plasmon is taken as the first energy at which ε₁ rises through zero with an ε₂ under 2, or under 5 if that zero is sharp. The strongest peak of energy loss can lie far higher. Over 8 eV ε₁ often grazes zero, so the plasmon can be many eV wide, and another zero could have counted. Its energy hasn't been tested against measurement."], "structure": {"cell": {"a": 4.48, "c": 5.113}, "sites": [["Pd", "2d", "1/3", "2/3", 0.1549], ["In", "1a", 0, 0, 0], ["Ga", "2d", "1/3", "2/3", 0.642]], "relaxed_in": "r²SCAN", "starting_structure": "a calculated one from the Alexandria database"}, "values": {"unscreened_plasma_energy_of_free_electrons_eV": 5.67, "least_unscreened_plasma_energy_over_polarisations_eV": 5.19, "polarisation_of_plasmon_and_onset": "across c", "lowest_plasmon_eV": 12.95, "interband_onset_eV": null, "reflectance_percent": {"450 nm": 55, "550 nm": 59, "633 nm": 57, "650 nm": 56}, "permittivity_at_633_nm": {"ε1": 2.1, "ε2": 27}, "interband_ε2": {"0.5 eV": 26, "0.75 eV": 15, "1 eV": 18, "1.25 eV": 15, "1.5 eV": 15, "2 eV": 26, "3 eV": 14, "5 eV": 7.6}, "colour_CIELAB": {"L*": 81, "a*": -2, "b*": 2, "C*": 3}, "sunlight_absorbed_by_an_opaque_piece_percent": 40, "daylight_through_a_10_nm_film_percent": 19, "width_of_hyperbolic_range_eV": 0.0, "absorption_of_a_small_sphere_in_water_um2_per_um3": {"400 to 700 nm": 14, "700 to 1350 nm": 6.7}, "mean_interband_ε2_from_800_to_2500_nm": 17}, "ground_state": {"method": "r²SCAN", "program": "dft", "energy_above_hull_meV_per_atom": 54, "magnetic_order": "none"}, "notes_on_the_results": {"notes": ["The free electrons' plasma energy is 5.67 eV (5.9 across c and 5.2 along c). The plasmon is given for light polarised across c, where the crystal conducts best. That polarisation's ε₁ first rises through zero at 1.35 eV, but with an ε₂ of 13 that is too damped to count as a plasmon. The lowest zero that is sharp, or has little loss, is the plasmon at 12.95 eV.", "Up to 8 eV, the mean ε₂ of the transitions between bands has local peaks of 27 at 2.0 eV and 7.6 at 5.1 eV. For light polarised across c, the ε₂ of the transitions between bands is already over 1 at 0.3 eV, the lowest energy that is looked at, so no onset is given. A clear window, in which it stays under 1 just above the plasmon, is looked for only where the plasmon lies under 5 eV.", "At 633 nm, by axis, ε is −0.24 + 28i across c and 6.7 + 25i along c. Depending on the polarisation, it reflects 59% across c and 54% along c, a contrast of 5 points.", "Between 0.5 and 5 eV, a small sphere of it in water absorbs with its most prominent peak at 4.28 eV, where its cross-section for each volume is 68 μm² per μm³ and ε is −2.0 + 5.8i for the polarisation that absorbs most. The sphere's plasmon needs ε₁ near −3.5 and a small ε₂.", "From 1.96 eV to 2.21 eV, ε₁ is negative for one polarisation and positive for another, and that is the widest of several such stretches. But to count as hyperbolic it has to be larger in size than ε₂ in both, and no such range is 0.05 eV wide. Within that stretch it comes nearest at 2.07 eV, where ε is −3.8 + 25i across c and 4.0 + 27i along c."]}, "run_times": {"this_property": ["r²SCAN single point with independent-particle optics (5 atoms, 900 k-points, 76 bands, k·p interpolation between the k-points): 60 s on 4 vCPUs (AMD EPYC)."]}}